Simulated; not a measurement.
{"formula": "YbNi2Sn", "space_group": "Fm-3m", "property": "Mössbauer parameters", "of": {"nucleus": "119Sn"}, "method": {"name": "r²SCAN", "program": "dft", "known_error": "In our tests its isomer shifts missed 27 measured ones by 0.12 mm/s on average, and its splittings were typically a quarter off, and too large for tin(II)."}, "notes": ["The parameters are for atoms at rest. Velocities are for the γ ray of 23.87 keV. The splitting has the sign of eQVzz, for the excited level's tabulated quadrupole moment Q of −132 mb (Stone, IAEA, INDC(NDS)-0833, 2021).", "The hyperfine field rests on the calculated magnetic order, leaves out its orbital and dipolar parts, and isn't given as a value. At Sb in Pd₂MnSb it was 15% too large (Phys. Rev. C 13, OSTI 7362589).", "The isomer shift is against CaSnO₃ or SnO₂, from the density at the nucleus by a straight line that is fitted to the measured shifts of 27 sites. How well it ranks similar crystals hasn't been tested.", "Spin–orbit coupling is left out, which can move the gradients at and beside Yb and Sn. In our tests it moved some heavy elements' by next to nothing, and Bi's in Bi₂Se₃ by over half.", "The gradients are those of the magnetic state, whose order, uneven filling of the orbitals or slight distortion can give a site a gradient or an asymmetry that the structure's symmetry forbids.", "The remaining notes are on the crystal's structure and ground state.", "r²SCAN binds trivalent Yb too weakly, by about 0.6 eV for each Yb atom beyond its usual error, and divalent YbCl₂ by 0.4, in our tests against measurement. It also puts Yb's filled 4f levels too high, which narrows the gap of a compound of divalent Yb or closes it."], "caution": "The crystal's structure or ground state is in some doubt; see the notes after the results.", "structure": {"cell": {"a": 6.389}, "sites": [["Yb", "4a", 0, 0, 0], ["Ni", "8c", 0.25, 0.25, 0.25], ["Sn", "4b", 0.5, 0.5, 0.5]], "relaxed_in": "r²SCAN", "starting_structure": "a measured one from the Crystallography Open Database"}, "values": {"sites": {"Sn": {"isomer_shift_mm_per_s": 1.44, "quadrupole_splitting_mm_per_s": null, "contact_hyperfine_field_T": null}}}, "ground_state": {"method": "r²SCAN", "program": "dft", "energy_above_hull_meV_per_atom": 124, "magnetic_order": "ferromagnetic", "kind_of_order_is_decided_in_this_method": false}, "notes_on_the_results": {"notes": ["At Sn the calculation gives a quadrupole splitting of −0.01 to +0.01 mm/s, from Vzz = −0.162 to +0.095 along ⟨100⟩ and η = 0 (a coarser mesh of k-points changes it by 0.02 mm/s), with Vzz in 10²¹ V/m². The mesh changes the quadrupole splitting by more than its size, so it isn't given as a value.", "At Sn the calculation gives a contact hyperfine field of −2.5 to −0.5 T, counted as positive along the crystal's net spin moment.", "The structure's symmetry would allow no gradient at Sn, but the calculated crystal lies slightly off that symmetry, by too little to be shown.", "The remaining notes are on the crystal's structure and ground state.", "The magnetic order is undecided, since the lowest states are too close to rank with confidence. DFT often gives a metal weak moments that the real one lacks, so this one's may not be real."]}, "run_times": {"this_property": ["r²SCAN single point with electric field gradients, with its SCF unconverged (8 atoms, 2,916 k-points, spin-polarised): 4.8 min on 16 vCPUs (AMD EPYC).", "r²SCAN single point with electric field gradients (8 atoms, 2,916 k-points, spin-polarised): 5.1 min on 32 vCPUs (AMD EPYC).", "r²SCAN single point with electric field gradients (8 atoms, 1,372 k-points, spin-polarised): 2.6 min on 16 vCPUs (AMD EPYC).", "r²SCAN single point (8 atoms, 1,728 k-points, spin-polarised): 6.1 min on 16 vCPUs (AMD EPYC).", "Together these used 6.3 vCPU-hours."]}}